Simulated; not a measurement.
{"formula": "FeGe", "space_group": "P2_12_12_1", "property": "the elastic constants, and the bulk, shear and Young's moduli, in a hybrid", "method": {"name": "small strains in a hybrid, starting from the crystal as relaxed in PBE0", "program": "dft", "run_in": "PBE0", "in_general": "The crystal is strained slightly along each independent direction, in the hybrid that relaxed it and its own magnetic order. Each cell's atoms are relaxed on a coarse k-mesh, and r²SCAN's change of stress on a fine one corrects for that, except in a magnetic or correlated insulator, or where a strain nearly closes r²SCAN's gap. The moduli are Hill's means at 0 K. The DFT code relaxes the crystal and each strained cell's atoms, and gives the stresses. Our own scripts combine them and fit the constants.", "caveats": ["Those differ slightly, which adds to the error of any difference between the runs, and can by itself fail a check."]}, "caution": "Some of these results are doubtful; see the notes after them.", "structure": {"cell": {"a": 4.727, "b": 4.81, "c": 4.881}, "sites": [["Fe", "4a", 0.1091, 0.1318, 0.0991], ["Ge", "4a", 0.0859, 0.6128, 0.9134]], "relaxed_in": "PBE0", "starting_structure": "a measured one from the Crystallography Open Database"}, "values": {"bulk_modulus_in_GPa": null, "shear_modulus_in_GPa": null, "Young's_modulus_in_GPa": null}, "notes_on_the_results": {"notes": ["There are no reliable elastic constants in PBE0. A strained cell lies 1.0 meV per atom higher than it would if its stress were linear in the strain, so the stresses give no reliable elastic constants. That can happen where a strain lets an open shell's orbitals or spins settle into another state, or where the crystal is near an instability.", "A linear fit to the stresses all the same gives, in GPa, C₁₁ = 133, C₁₂ = 88.4, C₁₃ = 75.4, C₂₂ = 172, C₂₃ = 51.7, C₃₃ = 171, C₄₄ = 55.9, C₅₅ = 58.2, C₆₆ = 40.9 (atoms relaxed under strains of about 2%, x along a and y in the plane of a and b, averaged over magnetic domains). Hill's mean of those gives a bulk modulus of 101 GPa and a shear modulus of 46.1 GPa. These numbers may be far off, and don't count as results."]}, "run_times": {"this_calculation": ["r²SCAN relaxation in a fixed cell for the elastic constants, 9 runs (8 atoms, 13×13×13 k-mesh, spin-polarised): from 7.0 min (4 steps) to 23 min (7 steps) on 16 vCPUs, summing to 2.3 h.", "PBE0 relaxation in a fixed cell for the elastic constants, 9 runs (8 atoms, 90 k-points, spin-polarised): from 4.3 min (3 steps) to 46 min (9 steps) on 16 vCPUs, summing to 2.5 h.", "r²SCAN single point for the elastic constants, 17 runs (8 atoms, spin-polarised): from 14 s (90 k-points) to 25 s (108 k-points) on 4 vCPUs (AMD EPYC), summing to 5.9 min.", "r²SCAN single point for the elastic constants, 9 runs (8 atoms, 13×13×13 k-mesh, spin-polarised): 2.5 to 7.0 min each on 16 vCPUs, summing to 40 min.", "PBE0 single point for the elastic constants, 8 runs (8 atoms, 108 k-points, spin-polarised): 4.2 to 9.5 min each on 16 vCPUs, summing to 59 min.", "Together these used 103 vCPU-hours."]}}